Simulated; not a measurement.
{"formula": "SmH3", "space_group": "P-3c1", "property": "lattice thermal conductivity", "of": {"temperature_K": 300}, "method": {"name": "harmonic phonons by finite displacements in r²SCAN", "program": "Our DFT code for the forces and phonopy 4.13 for the interpolation, with our own scripts for the force constants and sums", "known_error": "In our tests of r²SCAN, 11 of 136 crystals with a measured structure had an imaginary mode, and in 7 crystals whose lowest mode was at 20i to 73i cm⁻¹, VASP's lay within 9 cm⁻¹ of it."}, "notes": ["Our tests of these vibrations against measurement had no crystal with a partly filled 4f shell in the core.", "The remaining notes are on the crystal's structure and ground state.", "Sm is calculated as trivalent, with its 4f electrons held in the core, so their moment and levels are left out. Its PAW file is pslibrary's, regenerated with an added f projector that was set by agreement with VASP.", "Sm's empty 4f level may really lie below the conduction band, and narrow the gap."], "caution": "Some of these results are doubtful; see the notes after them.", "structure": {"cell": {"a": 6.533, "c": 6.801}, "sites": [["Sm", "6f", 0.3371, 0, 0.25], ["H", "2a", 0, 0, 0.25], ["H", "4d", "1/3", "2/3", 0.1855], ["H", "12g", 0.0302, 0.3513, 0.9081]], "relaxed_in": "r²SCAN", "starting_structure": "a calculated one from the Materials Project"}, "values": {"conductivity_W_per_m_K": null}, "ground_state": {"method": "r²SCAN", "program": "our DFT code", "energy_above_hull_meV_per_atom": 0, "magnetic_order_without_4f_moments": "none"}, "notes_on_the_results": {"notes": ["No conductivity was calculated, since the Boltzmann equation needs every phonon to be real.", "With so small a gap the electrons are smeared by 0.15 eV, as a metal's are, which can put some of them across it.", "There are imaginary modes at 2 of the 4 wavevectors that were calculated. The lowest calculated mode is 173i cm⁻¹ at Γ. It has 80% of its kinetic energy on H and 20% on Sm. H moves furthest. So the crystal would distort at 0 K, unless zero-point motion prevents it. Heat can make such a structure stable, which harmonic phonons can't show.", "The remaining notes are on the crystal's structure and ground state.", "In r²SCAN, a gap as narrow as this crystal's is often half the real one, or less."]}, "run_times": {"this_property": ["Our DFT code, r²SCAN single point (24 atoms, 6×6×6 k-mesh): 23 s on 4 vCPUs (AMD EPYC).", "Our DFT code, r²SCAN single point, 79 runs: from 11 s (24 atoms, 6×6×6 k-mesh) to 97 s (48 atoms, 256 k-points) on 16 vCPUs (AMD EPYC), summing to 52 min.", "phonopy, phonon spectrum and thermal properties from given force constants (24 atoms): 3 s on 4 vCPUs (Intel Xeon).", "phonopy, phonon density of states from given force constants (24 atoms): 2 s on 4 vCPUs (Intel Xeon).", "Together these used 14 vCPU-hours."]}}